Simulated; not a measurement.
{"formula": "In4AlS6", "space_group": "Cc", "property": "Bader charges", "method": {"name": "r²SCAN+rVV10, with Bader's analysis of the density", "program": "our DFT code", "known_error": "In our tests on over 100 crystals, our DFT code's and VASP's mean charges of an element differed by 0.01 e in the median, and by about 0.3 e at most, in perchlorates, where our DFT code's match a calculation with all the electrons."}, "notes": ["Sites are numbered by element in the order of the structure's list, and are given only where an element's atoms differ by 0.05 e or more.", "A Bader charge is not an oxidation state: in a salt it's usually smaller, and in an alloy it also counts how the atoms share the space.", "Our own script averages the atoms' charges, and gives any maximum of the density on a bond between two like atoms of a non-metal or metalloid to those atoms.", "Electrons between the atoms, as in an electride, count as an atom's unless the density has a maximum there."], "values": {"mean_charges_e": {"In": 1.08, "Al": 2.34, "S": -1.11}, "charges_of_unlike_sites_e": {"In1": 1.32, "In2": 0.8, "In3": 0.87, "In4": 1.33, "S1": -1.24, "S2": -1.16, "S3": -1.2, "S4": -0.93, "S5": -1.21, "S6": -0.93}, "mean_basin_volumes_Å3": {"In": 21.4, "Al": 5.1, "S": 31.3}}, "structure": {"cell": {"a": 12.57, "b": 7.402, "c": 12.475, "beta": 106.32}, "sites": [["In", "4a", 0, 0.0157, 0], ["In", "4a", 0.0136, 0.3922, 0.7337], ["In", "4a", 0.1637, 0.3271, 0.3603], ["In", "4a", 0.3183, 0.4301, 0.6925], ["Al", "4a", 0.2655, 0.2013, 0.9515], ["S", "4a", 0.1884, 0.4225, 0.0293], ["S", "4a", 0.1929, 0.0556, 0.4989], ["S", "4a", 0.2109, 0.2016, 0.7635], ["S", "4a", 0.3754, 0.317, 0.3334], ["S", "4a", 0.4506, 0.1901, 0.0116], ["S", "4a", 0.4855, 0.3064, 0.6592]], "relaxed_in": "r²SCAN+rVV10", "starting_structure": "a calculated one from the Alexandria database"}, "ground_state": {"method": "r²SCAN+rVV10", "program": "our DFT code", "energy_above_hull_meV_per_atom": 106, "magnetic_order": "none"}, "notes_on_the_results": {"notes": ["The remaining notes are on the crystal's structure and ground state.", "The ground state's Fermi level lies about 0.7 eV above a gap of about 0.5 eV, with 2 electrons between them for every 22 atoms, and about 0.6 eV below a gap of about 0.6 eV, with 2 holes between them for every 22 atoms."]}, "run_times": {"this_property": ["Our DFT code, r²SCAN+rVV10 single point with Bader charges (22 atoms, 192 k-points): 51 s on 16 vCPUs (AMD EPYC)."]}}